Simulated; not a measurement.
{"title": "HF breaking the Ge–Si back bond of (*Si)₂GeF₂, on Si(100)-(2×1), with one F on each dimer atom (after 1 F₂)", "sort": "cleavage of a back bond", "process": "chemical etching, by neutral molecules or atoms in a vacuum, with no ions, light or solvent", "equation": "(*Si)₂GeF₂ + HF(g) → (*Si)GeF₃ + *SiH", "notation": "A star marks an atom that is bound to the rest of the solid, a dot a dangling bond, and (g) one molecule or atom in the gas.", "surface": "Si(100)-(2×1), with one F on each dimer atom. Ge took the place of the reacting Si atom. The surface had already been through (*Si)₂(*SiF)GeF + F₂(g) → (*Si)₂GeF₂ + *SiF₂. Each earlier step gave the lowest such product that a search found, whatever its barrier.", "molecules": ["HF, hydrogen fluoride"], "series": [{"series": "A molecule breaks one of a surface atom's bonds (the proton's relay: none; the surface: Si(100)-(2×1), with one F on each dimer atom; the site: 1; the bond: to *Si (a back bond); the atom's end groups: F₂; the atom's bonds to the solid: 2; the earlier steps: 1 × F₂; the reacting element: Ge)", "what_changes": "the etchant", "here": "HF"}, {"series": "A molecule breaks one of a surface atom's bonds (the etchant: HF; the proton's relay: none; the surface: Si(100)-(2×1), with one F on each dimer atom; the site: 1; the bond: to *Si (a back bond); the atom's end groups: F₂; the atom's bonds to the solid: 2; the earlier steps: 1 × F₂)", "what_changes": "the reacting element", "here": "Ge"}, {"series": "A molecule breaks one of a surface atom's bonds (the etchant: HF; the proton's relay: none; the surface: Si(100)-(2×1), with one F on each dimer atom; the site: 1; the atom's end groups at first: F; the reacting element: Ge; the kind of bond: one to the solid; the earlier steps' gas: F₂)", "what_changes": "the number of earlier steps on that atom, and where an atom has unlike bonds the one that breaks", "here": "1, (*Si)₂GeF₂, bond to *Si (a back bond)"}, {"series": "A molecule breaks one of a surface atom's bonds (the etchant: HX; the proton's relay: none; the surface: Si(100)-(2×1), with one X on each dimer atom; the site: 1; the bond: to *Si (a back bond); the atom's end groups: X₂; the atom's bonds to the solid: 2; the earlier steps: 1 × X₂; the reacting element: Ge)", "what_changes": "the halogen X", "here": "F"}], "method": {"slab": "The slab was cut from the bulk crystal, with 7 atomic layers and an H-capped back. The lowest 2 layers and their H are held. For this record DFT relaxed all but the 32 held atoms of the slab's 82 (GeSi₅₅H₁₆F₁₀), in a periodic cell of 10.87 by 10.87 Å at 90° (1.18 nm²) that is 25 Å high.", "dft": "Plane-wave PAW DFT, with a cutoff of 570 eV (around which the plane waves fade out), a 2×2 mesh of k-points shifted from Γ by 0.5 and 0.5 of a step, Gaussian smearing of 0.01 eV and a dipole correction. Each gas is one molecule in a box, at the same cutoff. Structures were converged on r²SCAN+rVV10's own forces, to 0.03 eV/Å unless a doubt says otherwise, by our optimiser, in which a learned potential only chooses the next point. Each energy is then a single point with a search for lower electronic states, magnetic ones included. The values in HSE06-D3(BJ), rev-vdW-DF2, RPBE and ωB97M-V are such single points on r²SCAN+rVV10's structures, and not those methods' own minima or saddles. RPBE has no dispersion term, so can put a state that dispersion binds, as it does a large adsorbed molecule, far too high.", "search": "Paths were searched with the potential PET-MAD (PET-MAD-S 1.6, learned from r²SCAN without spin), with D3(BJ) added. From 2 choices of reacting atoms it relaxed 99 poses with the bonds half made, tried to climb from 5 of them to saddles, and drove the bonds from 10 other starts, and found 15 paths, repeats included. 2 of the lowest paths were then tried in DFT. The record gives one that runs downhill from the gas if there is one, and otherwise the lowest, preferring those without side reactions. Each saddle has a negative curvature in DFT, and was followed down on both sides. A lower path, or another reaction altogether, may exist. Any barrier between the gas and the path's start wasn't searched for in DFT. Beside those counts, a second search from 22 new starts, with another learned potential, offered DFT one further path. The lowest product was also sought by a second search, from new starts.", "clusters": "A value “on a cluster” is the slab's in ωB97M-V, plus the named method's less ωB97M-V's on H13F3GeSi5, which is cut from each structure around the reacting atoms, with H on its 12 cut bonds. A gas is its own cluster. Those runs are the DFT code's, all-electron and scalar-relativistic, with the functionals in x2c-TZVPPall with added diffuse functions, and with no counterpoise correction. CCSD(T) is on restricted Hartree–Fock orbitals, with a frozen core and frozen natural orbitals, in x2c-TZVPPall, and MP2 adds the step to x2c-QZVPPall with diffuse functions, without extrapolating. Whatever the cluster leaves out, such as most of a molecule's binding by dispersion, stays the hybrid's. As a test of the cut, the change from r²SCAN+rVV10 to ωB97M-V in the barrier differs by 0.05 eV between cluster and slab, or 3% of that value.", "zero_point_terms": "They are harmonic, from the vibrations of 10 atoms at and around the reacting bonds, with all the others held.", "warnings": "The optimiser's points go through the program's interface for dynamics, which can warn of a trajectory's energy whenever the search jumps to an unrelated structure. A real change of electronic state at a given structure shows against its single point, and is then listed as a doubt."}, "known_errors": ["Where 17 saddles from the same search were set against experiments, mostly for small molecules on silicon and metals, r²SCAN+rVV10's energy from the gas was off by 0.38 eV on average (70% of their mean size), and too low in 16. Against seven measured activation energies of eliminations from silanes, halodisilanes and germanes in the gas, r²SCAN+rVV10 with zero-point terms was off by 0.18 eV on average (8%), and missed our mark on the changes between like reactions (0.28 eV off, or about 100% of their mean size). On those molecules ωB97M-V (7%) and CCSD(T) (5%) met our marks. The highest step of one atom's removal didn't predict the measured activation energies of eight whole etches of Si and SiO₂, and missed our mark. Three of those, all by halogens or their atoms, had a stage for which no path to a stable product was found, and the other five were off by 0.8 eV on average (about 80%).", "In a random 44 steps with a whole barrier, a harder search from another seed moved that by a mean 0.04 eV (3%), and lowered no highest saddle by over 0.05 eV, but in two it found only a barrier 0.3 or 0.5 eV (5 or 48%) higher. Of eight with a partial or stray path, it lowered one by 1.05 eV (75% of those barriers' mean). Of 11 with no barrier, it gave a saddle in one. ", "Energies are electronic ones, extrapolated to no smearing, with no zero-point, thermal or entropy terms and no spin–orbit coupling. They hold for this slab and coverage, and the slab's size wasn't varied for this case.", "A surface that earlier steps prepared may not be in its lowest form. "], "reacting_bonds": {"mechanism_searched": "The reacting Ge atom gains F, and the Si atom from which it parts gains H.", "site_and_mechanism": "directly", "bonds_to_form": ["Ge49–F83", "Si41–H84"], "bonds_to_break": ["F83–H84", "Ge49–Si41"]}, "outcome": "One saddle was found on the path.", "values": [{"quantity": "barrier", "definition": "The energy of the saddle less that of the path's start.", "eV": {"r²SCAN+rVV10": 1.73, "CCSD(T) on a cluster": 2.19, "HSE06-D3(BJ)": 1.91, "rev-vdW-DF2": 1.69, "RPBE": 1.67, "ωB97M-V": 2.09}, "agreement": "The slab's 4 methods with dispersion span 0.40 eV, or 23% of r²SCAN+rVV10's value.", "zero_point_term_to_add_eV": {"r²SCAN+rVV10": -0.13}}, {"quantity": "saddle's energy from the gas", "definition": "The energy of the saddle less that of the reactants apart. It's negative where the saddle lies below the gas's level.", "eV": {"r²SCAN+rVV10": 1.34, "CCSD(T) on a cluster": 1.85, "HSE06-D3(BJ)": 1.65, "rev-vdW-DF2": 1.4, "RPBE": 1.75, "ωB97M-V": 1.7}, "agreement": "The slab's 4 methods with dispersion agree on the sign, and span 0.36 eV, or 27% of r²SCAN+rVV10's value. RPBE, without dispersion, has the same sign as r²SCAN+rVV10.", "zero_point_term_to_add_eV": {"r²SCAN+rVV10": -0.07}}, {"quantity": "reverse barrier", "definition": "The energy of the saddle less that of the path's end.", "eV": {"r²SCAN+rVV10": 1.65, "CCSD(T) on a cluster": 2.07, "HSE06-D3(BJ)": 1.7, "rev-vdW-DF2": 1.56, "RPBE": 1.57, "ωB97M-V": 2.0}, "agreement": "The slab's 4 methods with dispersion span 0.44 eV, or 27% of r²SCAN+rVV10's value.", "zero_point_term_to_add_eV": {"r²SCAN+rVV10": -0.09}}, {"quantity": "largest rise", "definition": "Each method's own largest rise from one state to a later one, between the reactants and the products, among the states that it calculated. In r²SCAN+rVV10 it's from the path's start to the saddle.", "eV": {"r²SCAN+rVV10": 1.73, "CCSD(T) on a cluster": 2.19, "HSE06-D3(BJ)": 1.91, "rev-vdW-DF2": 1.69, "RPBE": 1.75, "ωB97M-V": 2.09}, "agreement": "The slab's 4 methods with dispersion span 0.40 eV, or 23% of r²SCAN+rVV10's value.", "zero_point_term_to_add_eV": {"r²SCAN+rVV10": -0.13}}, {"quantity": "adsorption energy", "definition": "The energy of the path's start less that of the reactants apart. It's negative where the gas binds, before it reacts. Only places near the reacting sites were searched.", "eV": {"r²SCAN+rVV10": -0.39, "CCSD(T) on a cluster": -0.34, "HSE06-D3(BJ)": -0.27, "rev-vdW-DF2": -0.29, "RPBE": 0.08, "ωB97M-V": -0.38}, "agreement": "The slab's 4 methods with dispersion agree on the sign, and span 0.12 eV, or 31% of r²SCAN+rVV10's value. RPBE, without dispersion, has the opposite sign to r²SCAN+rVV10.", "zero_point_term_to_add_eV": {"r²SCAN+rVV10": 0.06}}, {"quantity": "reaction energy", "definition": "The energy of the path's end less that of the reactants apart. It's negative where the step releases energy. The product is the minimum in which this path ends, and may not be the lowest.", "eV": {"r²SCAN+rVV10": -0.31, "CCSD(T) on a cluster": -0.22, "HSE06-D3(BJ)": -0.06, "rev-vdW-DF2": -0.17, "RPBE": 0.18, "ωB97M-V": -0.3}, "agreement": "The slab's 4 methods with dispersion agree on the sign, and span 0.25 eV, or 81% of r²SCAN+rVV10's value. RPBE, without dispersion, has the opposite sign to r²SCAN+rVV10.", "zero_point_term_to_add_eV": {"r²SCAN+rVV10": 0.02}}], "rate_constants": {"about": "log₁₀ of rates in s⁻¹ over one saddle at one site, by harmonic transition-state theory. Each takes its method's energies, and r²SCAN+rVV10's quantum vibrations of the atoms that the zero-point terms cover, with those under 50 cm⁻¹ raised to that. The spread is that of the methods with dispersion. It isn't the whole error, since tunnelling, other paths, anharmonic motion and the other atoms' entropy are left out. None is given where a barrier is too low for the theory, or from a molecule that the method binds by under 3kT. They haven't been checked against measurements, and aren't rates of growth or etching.", "tables": [{"of": "From the gas over the saddle. It's for a free site and an ideal gas at 1 Torr, and holds while adsorbed molecules mostly desorb again. None is given where they would mostly fill the site.", "rates": [{"celsius": 25, "log10_per_second": {"r²SCAN+rVV10": -18.3, "CCSD(T) on a cluster": -26.9, "HSE06-D3(BJ)": -23.5, "rev-vdW-DF2": -19.3, "RPBE": -25.3, "ωB97M-V": -24.5}, "spread_in_decades": 8.6}, {"celsius": 250, "log10_per_second": {"r²SCAN+rVV10": -9.3, "CCSD(T) on a cluster": -14.1, "HSE06-D3(BJ)": -12.2, "rev-vdW-DF2": -9.8, "RPBE": -13.2, "ωB97M-V": -12.8}, "spread_in_decades": 4.8}, {"celsius": 600, "log10_per_second": {"r²SCAN+rVV10": -4.3, "CCSD(T) on a cluster": -7.2, "HSE06-D3(BJ)": -6.1, "rev-vdW-DF2": -4.6, "RPBE": -6.7, "ωB97M-V": -6.4}, "spread_in_decades": 2.9}]}, {"of": "From the path's start over the saddle. The molecule can desorb instead, so this doesn't rank gases by how readily they react.", "rates": [{"celsius": 25, "log10_per_second": {"r²SCAN+rVV10": -14.7, "CCSD(T) on a cluster": -22.4, "HSE06-D3(BJ)": -17.8, "rev-vdW-DF2": -14.0, "RPBE": null, "ωB97M-V": -20.7}, "spread_in_decades": 8.4}, {"celsius": 250, "log10_per_second": {"r²SCAN+rVV10": -3.1, "CCSD(T) on a cluster": -7.5, "HSE06-D3(BJ)": -4.9, "rev-vdW-DF2": -2.7, "RPBE": null, "ωB97M-V": -6.6}, "spread_in_decades": 4.8}, {"celsius": 600, "log10_per_second": {"r²SCAN+rVV10": 3.0, "CCSD(T) on a cluster": 0.4, "HSE06-D3(BJ)": null, "rev-vdW-DF2": 3.2, "RPBE": null, "ωB97M-V": 1.0}}]}, {"of": "Backwards from the path's end over the saddle.", "rates": [{"celsius": 25, "log10_per_second": {"r²SCAN+rVV10": -13.9, "CCSD(T) on a cluster": -20.9, "HSE06-D3(BJ)": -14.8, "rev-vdW-DF2": -12.4, "RPBE": -12.5, "ωB97M-V": -19.8}, "spread_in_decades": 8.5}, {"celsius": 250, "log10_per_second": {"r²SCAN+rVV10": -2.4, "CCSD(T) on a cluster": -6.4, "HSE06-D3(BJ)": -2.9, "rev-vdW-DF2": -1.5, "RPBE": -1.6, "ωB97M-V": -5.7}, "spread_in_decades": 4.9}, {"celsius": 600, "log10_per_second": {"r²SCAN+rVV10": 3.8, "CCSD(T) on a cluster": 1.4, "HSE06-D3(BJ)": 3.5, "rev-vdW-DF2": 4.3, "RPBE": 4.2, "ωB97M-V": 1.8}, "spread_in_decades": 2.9}]}]}, "notes": ["A separate search over sites and conformers found no product of this equation alone that lies more than 0.05 eV below this path's."], "states": {"about": "All of these are r²SCAN+rVV10's, unless a key names another method. An atom's number is its place in the cell, and a bonded neighbour is any atom within about 1.3 times the sum of the covalent radii, which at a saddle can be a mere contact. Energies count from the surface before the step, with any arriving gas far away. An imaginary wavenumber is from DFT's curvature along a direction that the optimiser's model gave, so its size is a lower limit. Stiff vibrations are the harmonic ones above 1300 cm⁻¹, of the atoms around the reacting bonds alone. Bader's charges are left out where their basins were doubtful, and on a slab with covalent bonds between like atoms, where their signs can mislead. Löwdin's are on another scale, and are too positive by the electrons that their orbitals miss, as their mean shows. A slab's gap and edges are those of the whole thin slab at its k-points, surface states and underside included, so they aren't the material's own. Those points omit Γ, so they can overstate even the slab's gap, and serve only to compare states. Where a molecule has no bound empty level, its LUMO is a state of its box. The dipole is the whole cell's, and is positive where its positive end is on top.", "in_order": [{"state": "the surface before the step", "is": "a minimum", "lengths_Å": {"Ge49–Si41": 2.39}, "bonded_neighbours_Å": {"Si41": "Si50 2.35, Si37 2.35, Si34 2.37, Ge49 2.39", "Ge49": "F81 1.72, F73 1.77, Si48 2.39, Si41 2.39"}, "loewdin_charges_e": {"Si41": -0.05, "Ge49": 1.04, "mean of all atoms": 0.04}, "gap_eV": {"r²SCAN+rVV10": 1.43, "HSE06-D3(BJ)": 1.89}, "band_edges_from_the_vacuum_eV": {"r²SCAN+rVV10": {"highest_filled": -6.88, "lowest_empty": -5.45}, "HSE06-D3(BJ)": {"highest_filled": -7.26, "lowest_empty": -5.37}}, "dipole_e_Å": -1.13}, {"state": "the arriving gas", "is": "a molecule of HF", "lengths_Å": {"F83–H84": 0.92}, "stiff_vibrations_per_cm": [4095], "bonded_neighbours_Å": {"F83": "H84 0.92", "H84": "F83 0.92"}, "loewdin_charges_e": {"F83": -0.46, "H84": 0.53, "mean of all atoms": 0.04}, "homo_lumo_gap_eV": {"r²SCAN+rVV10": 9.73, "HSE06-D3(BJ)": 10.74}}, {"state": "the path's start", "is": "a minimum", "energy_eV": -0.39, "lengths_Å": {"Ge49–F83": 3.1, "Si41–H84": 3.39, "F83–H84": 0.93, "Ge49–Si41": 2.4}, "stiff_vibrations_per_cm": [3890], "bonded_neighbours_Å": {"Si41": "Si50 2.35, Si37 2.36, Si34 2.37, Ge49 2.40", "Ge49": "F81 1.72, F73 1.77, Si41 2.40, Si48 2.40", "F83": "H84 0.93", "H84": "F83 0.93"}, "loewdin_charges_e": {"Si41": -0.02, "Ge49": 1.04, "F83": -0.45, "H84": 0.51, "mean of all atoms": 0.04}, "gap_eV": {"r²SCAN+rVV10": 1.44, "HSE06-D3(BJ)": 1.89}, "dipole_e_Å": -0.96}, {"state": "the saddle", "is": "a saddle", "energy_eV": 1.34, "lengths_Å": {"Ge49–F83": 1.91, "Si41–H84": 1.79, "F83–H84": 1.17, "Ge49–Si41": 2.95}, "angles_deg": {"H84–F83–Ge49": 80, "Si41–Ge49–F83": 71, "F83–H84–Si41": 165, "Ge49–Si41–H84": 44}, "imaginary_wavenumber_per_cm": 855, "bonded_neighbours_Å": {"Si41": "H84 1.79, Si37 2.34, Si50 2.36, Si34 2.36, Ge49 2.95", "Ge49": "F81 1.73, F73 1.75, F83 1.91, Si48 2.41, Si41 2.95", "F83": "H84 1.17, Ge49 1.91", "H84": "F83 1.17, Si41 1.79"}, "loewdin_charges_e": {"Si41": -0.16, "Ge49": 1.29, "F83": -0.37, "H84": 0.27, "mean of all atoms": 0.04}, "gap_eV": {"r²SCAN+rVV10": 1.21, "HSE06-D3(BJ)": 1.65}, "dipole_e_Å": -1.18}, {"state": "the path's end", "is": "a minimum", "energy_eV": -0.31, "lengths_Å": {"Ge49–F83": 1.7, "Si41–H84": 1.49, "F83–H84": 3.03, "Ge49–Si41": 3.67}, "stiff_vibrations_per_cm": [2175], "bonded_neighbours_Å": {"Si41": "H84 1.49, Si37 2.33, Si50 2.33, Si34 2.36", "Ge49": "F83 1.70, F81 1.74, F73 1.75, Si48 2.39", "F83": "Ge49 1.70", "H84": "Si41 1.49"}, "loewdin_charges_e": {"Si41": 0.14, "Ge49": 1.46, "F83": -0.44, "H84": -0.08, "mean of all atoms": 0.04}, "gap_eV": {"r²SCAN+rVV10": 1.57, "HSE06-D3(BJ)": 2.03}, "dipole_e_Å": -1.19}]}, "structures": {"about": "Positions in Å of the reacting groups and the atoms that hold them, with the vacuum along +z. The minima and saddles are r²SCAN+rVV10's. The slab is periodic in its plane, so two bonded atoms may be printed a cell apart.", "the path's start": "Si34 2.72 8.19 12.47; Si37 5.40 5.42 12.30; Si41 4.18 6.82 13.74; Si48 1.35 3.96 13.71; Ge49 2.56 5.58 15.00; Si50 6.01 7.67 14.95; F73 1.21 6.72 15.12; F81 2.83 5.35 16.68; F83 3.06 8.41 16.13; H84 3.81 8.43 16.70", "the saddle": "Si34 2.72 8.16 12.48; Si37 5.41 5.41 12.32; Si41 4.15 6.78 13.75; Si48 1.31 3.93 13.70; Ge49 2.28 5.27 15.45; Si50 6.00 7.72 14.87; F73 1.24 6.67 15.50; F81 1.79 4.37 16.84; F83 3.60 6.11 16.55; H84 3.98 6.45 15.50", "the path's end": "Si34 2.70 8.13 12.46; Si37 5.48 5.44 12.23; Si41 4.19 6.75 13.66; Si48 1.24 3.93 13.72; Ge49 1.48 5.29 15.67; Si50 5.92 7.64 14.94; F73 1.82 7.00 15.45; F81 -0.18 5.42 16.14; F83 2.33 4.91 17.10; H84 3.56 5.65 14.43"}, "run_times": ["r²SCAN+rVV10 relaxation, with the learned potential PET-MAD choosing the steps, 9 runs (80 to 84 atoms): 28 to 173 s each on 16 vCPUs (AMD EPYC).", "r²SCAN+rVV10 single point, with a search for lower electronic states, 12 runs (80 to 84 atoms): 47 to 143 s each on 16 vCPUs (AMD EPYC).", "search for the lowest product with the learned potential PET-MAD and D3(BJ), 2 runs (82 to 84 atoms): 185 to 406 s each on 16 vCPUs (AMD EPYC).", "r²SCAN+rVV10 relaxation of a molecule in the DFT code, with the learned potential PET-MAD choosing the steps, 2 runs (2 atoms): 11 to 16 s each on 8 vCPUs (AMD EPYC).", "r²SCAN+rVV10 single point of a molecule in the DFT code, with a search for lower electronic states, 2 runs (2 atoms): 17 to 18 s each on 8 vCPUs (AMD EPYC).", "relaxations with the learned potential PET-MAD and D3(BJ) (82 atoms): 217 s on 8 vCPUs (AMD EPYC).", "search for the step's paths with the learned potential PET-MAD and D3(BJ) (84 atoms): 803 s on 16 vCPUs (AMD EPYC).", "starts for a second search with the learned potential PET-MAD and D3(BJ) (84 atoms): 313 s on 8 vCPUs (AMD EPYC).", "searches for saddles and their ends with a learned potential, and not DFT (84 atoms): 15 s on one shared H100.", "single points on a second search's paths with the learned potential PET-MAD and D3(BJ) (84 atoms): 38 s on 4 vCPUs (AMD EPYC).", "r²SCAN+rVV10 search for saddles and their ends in the DFT code, with the learned potential PET-MAD choosing the steps (84 atoms): 542 s on 16 vCPUs (AMD EPYC).", "first guesses at the step's saddles with the learned potential PET-MAD and D3(BJ) (84 atoms): 182 s on 16 vCPUs (Intel Xeon).", "relaxations with a learned potential, and not DFT (84 atoms): 54 s on one shared H100.", "checks of the proposed structures with the learned potential PET-MAD and D3(BJ) (84 atoms): 14 s on 8 vCPUs (AMD EPYC).", "rev-vdW-DF2 single point of a molecule in the DFT code, with a search for lower electronic states (2 atoms): 9 s on 8 vCPUs (AMD EPYC).", "RPBE single point of a molecule in the DFT code, with a search for lower electronic states (2 atoms): 6 s on 8 vCPUs (AMD EPYC).", "HSE06-D3(BJ) single point of a molecule in the DFT code, with a search for lower electronic states (2 atoms): 12 s on 8 vCPUs (AMD EPYC).", "ωB97M-V single point of a molecule in the DFT code, with a search for lower electronic states (2 atoms): 30 s on 8 vCPUs (AMD EPYC).", "rev-vdW-DF2 single point, with a search for lower electronic states (82 atoms): 49 s on 16 vCPUs (AMD EPYC).", "RPBE single point, with a search for lower electronic states (82 atoms): 49 s on 16 vCPUs (AMD EPYC).", "HSE06-D3(BJ) single point, with a search for lower electronic states (82 atoms): 21 s on one H200.", "ωB97M-V single point, with a search for lower electronic states (82 atoms): 46 s on one H200.", "rev-vdW-DF2 single points on 3 structures in the DFT code, with a search for lower electronic states (84 atoms): 168 s on 16 vCPUs (Intel Xeon).", "RPBE single points on 3 structures in the DFT code, with a search for lower electronic states (84 atoms): 94 s on 16 vCPUs (AMD EPYC).", "HSE06-D3(BJ) single points on 3 structures in the DFT code, with a search for lower electronic states (84 atoms): 47 s on one H200.", "ωB97M-V single points on 3 structures in the DFT code, with a search for lower electronic states (84 atoms): 124 s on one H200.", "r²SCAN+rVV10 force constants by finite differences in the DFT code, 4 runs (82 to 84 atoms): 426 to 568 s each on 16 vCPUs (AMD EPYC).", "r²SCAN+rVV10 force constants by finite differences in the DFT code (2 atoms): 25 s on 8 vCPUs (AMD EPYC).", "single points of a molecule or a capped cluster in HSE06-D3(BJ), ωB97M-V, r²SCAN+rVV10, in a triple-zeta basis, in the DFT code, 5 runs (2 to 22 atoms): 3 to 46 s each on 8 vCPUs (AMD EPYC).", "CCSD(T) of a molecule or a capped cluster in a triple-zeta basis, with MP2 in a quadruple-zeta one, in the DFT code (20 atoms): 147 s on 16 vCPUs (AMD EPYC).", "CCSD(T) of a molecule or a capped cluster in a triple-zeta basis, with MP2 in a quadruple-zeta one, in the DFT code (2 atoms): 4 s on 8 vCPUs (AMD EPYC).", "CCSD(T) of a molecule or a capped cluster in a triple-zeta basis, with MP2 in a quadruple-zeta one, in the DFT code, 3 runs (22 atoms): 94 to 124 s each on 32 vCPUs (Intel Xeon)."]}